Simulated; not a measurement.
{"formula": "Cs2HgSn3S8", "space_group": "P2_12_12_1", "property": "relaxed structure and ground state", "method": {"name": "HSEsol", "program": "dft", "in_general": "The crystal is relaxed with density functional theory in a plane-wave PAW code, using HSEsol, a hybrid of PBEsol with a quarter of exact exchange at short range, with spin. DFT starts from a learned potential's guess (PET-MAD or PET-OMat) where that lies near the starting structure, and from the starting structure too where the guess goes far. A few collinear magnetic orders are tried wherever a moment survives, and the relaxation keeps the starting symmetry unless such an order lowers it. All this is at 0 K, for perfectly ordered crystals, without zero-point energy, spin–orbit coupling, a Hubbard U or long-range dispersion forces. Here r²SCAN relaxes each crystal first and searches its magnetic orders. HSEsol then relaxes it again on a coarser k-mesh, and its energy is corrected to the usual mesh by the change that r²SCAN shows between the two. In HSE06, where we tested it, that leaves an error of about 2 meV per atom in an insulator, and up to 20 in a metal. Where both functionals give a crystal no moments and a gap of over 0.15 eV, and r²SCAN shows that the coarser mesh displaces its structure, that is corrected in the same way.", "caveats": ["HSEsol keeps HSE06's screening length, which HSE06's authors chose partly by its agreement with 13 solids' measured band gaps, and this crystal may have been among them."]}, "structure": {"cell": {"a": 7.698, "b": 12.585, "c": 17.886}, "sites": [["Cs", "4a", 0.2307, 0.1962, 0.1614], ["Cs", "4a", 0.2446, 0.1382, 0.5547], ["Hg", "4a", 0.0294, 0.9981, 0.3503], ["Sn", "4a", 0.0178, 0.4796, 0.6518], ["Sn", "4a", 0.23, 0.4307, 0.9846], ["Sn", "4a", 0.2322, 0.454, 0.3205], ["S", "4a", -0.0013, 0.0955, 0.7393], ["S", "4a", 0.0077, 0.6096, 0.5512], ["S", "4a", 0.025, 0.8883, 0.2302], ["S", "4a", 0.0315, 0.8751, 0.4622], ["S", "4a", 0.2266, 0.8684, 0.8545], ["S", "4a", 0.2294, 0.6228, 0.1573], ["S", "4a", 0.2367, 0.6157, 0.9471], ["S", "4a", 0.2377, 0.6381, 0.3593]], "relaxed_in": "HSEsol", "starting_structure": "a measured one from the Crystallography Open Database", "before_relaxation": {"space_group": "P2_12_12_1", "cell": {"a": 7.667, "b": 12.341, "c": 17.901}, "sites": [["Cs", "4a", 0.2379, 0.1837, 0.1593], ["Cs", "4a", 0.2458, 0.1368, 0.5541], ["Hg", "4a", 0.0301, 0.9951, 0.3503], ["Sn", "4a", 0.0148, 0.4811, 0.6516], ["Sn", "4a", 0.231, 0.4269, 0.9842], ["Sn", "4a", 0.2344, 0.4534, 0.3196], ["S", "4a", 0.0041, 0.0988, 0.7388], ["S", "4a", 0.0041, 0.6121, 0.5509], ["S", "4a", 0.0246, 0.8854, 0.2294], ["S", "4a", 0.0326, 0.871, 0.4628], ["S", "4a", 0.2288, 0.8666, 0.854], ["S", "4a", 0.231, 0.6222, 0.1593], ["S", "4a", 0.2383, 0.6161, 0.9473], ["S", "4a", 0.2402, 0.6425, 0.3586]]}}, "values": {"volume_Å3_per_atom": 30.94, "density_g_per_cm3": 4.14, "formation_energy_eV_per_atom": -0.704, "band_gap_eV": 2.76, "least_direct_gap_eV": 2.76, "magnetic_order": "none"}, "measured": ["Measured at an unlisted temperature: a = 7.667 Å, b = 12.341 Å and c = 17.901 Å (Morris et al., Chemistry of Materials, 2013; COD 4001814). The relaxed volume is 2.3% larger. In the measured cell, the relaxed fractional coordinates put every atom within 0.17 Å of its measured place. One Cs atom's nearest Cs in the measured crystal lies at 4.38 Å, and in the relaxed one those two lie 4.62 Å apart. Either the calculation or the measurement may be at fault, since published coordinates are often much less sure than the cell."], "notes_on_the_results": {"notes": ["Relaxed Cs₂HgSn₃S₈: space group P2_12_12_1, 56 atoms in the primitive cell, 30.94 Å³ per atom, 4.14 g/cm³", "Neighbours: Cs1 has 11 S at 3.56 to 4.44 Å, 1 Hg at 4.30 Å and 2 Sn at 4.31 and 4.33 Å [1 more S at 4.89 Å]. Cs2 has 9 S at 3.53 to 4.17 Å [1 more S at 4.92 Å]. Hg has 4 S at 2.52 to 2.55 Å [HgS₄ tetrahedron, angles 100 to 115°]. Sn1, Sn2 and Sn3 have 4 S at 2.33 to 2.44 Å [SnS₄, with angles of 94 to 118°]. S1 has 2 Sn at 2.40 and 2.44 Å (99° apart) and 2 Cs at 3.78 and 3.84 Å. S2 has 2 Sn at 2.40 and 2.43 Å (101° apart) and 3 Cs (1 at 3.73, 1 at 4.17 and 1 at 4.36 Å). S3 has 1 Sn at 2.33 Å, 1 Hg at 2.55 Å (Sn–S–Hg 98°) and 3 Cs (1 at 3.62, 1 at 3.67 and 1 at 4.36 Å). S4 has 1 Sn at 2.33 Å, 1 Hg at 2.53 Å (Sn–S–Hg 98°) and 3 Cs (1 at 3.75, 1 at 4.05 and 1 at 4.11 Å). S5 has 1 Sn at 2.35 Å, 1 Hg at 2.52 Å (Sn–S–Hg 101°) and 2 Cs at 3.56 and 3.59 Å. S6 has 1 Sn at 2.34 Å, 1 Hg at 2.54 Å (Sn–S–Hg 108°) and 1 Cs at 3.53 Å. S7 has 2 Sn at 2.42 and 2.44 Å (85° apart) and 3 Cs (1 at 3.65, 1 at 3.72 and 1 at 4.00 Å). S8 has 2 Sn at 2.41 and 2.42 Å (86° apart) and 2 Cs at 3.70 and 4.17 Å. The shortest Sn–Sn distance is 3.29 Å and Hg–Sn 3.66 Å.", "Formation energy: −0.704 eV per atom, from bcc Cs (space group Im-3m), solid Hg (space group R-3m), grey Sn (space group Fd-3m) and orthorhombic S₈ (space group Fddd).", "Magnetism: no moments.", "r²SCAN had relaxed the crystal to 32.10 Å³ per atom.", "Band gap (HSEsol): 2.76 eV, direct, at Γ. On this structure r²SCAN's gap is 2.24 eV, and direct."]}, "run_times": {"this_calculation": ["The learned potential PET-MAD, first guess at the structure, which DFT may not use (56 atoms): 11 s on 4 vCPUs (Intel Xeon).", "r²SCAN single point, 3 runs (56 atoms): from 32 s (6 k-points, spin-polarised) to 47 s (45 k-points) on 16 vCPUs (AMD EPYC), summing to 1.9 min.", "r²SCAN single point (56 atoms, 4 k-points): 33 s on 4 vCPUs (AMD EPYC).", "r²SCAN relaxation (56 atoms, 6 k-points, 7 steps): 66 s on 16 vCPUs (Intel Xeon).", "HSEsol relaxation (56 atoms, 4 k-points, 8 steps): 38 min on 32 vCPUs (AMD EPYC).", "r²SCAN single point with band energies, 3 runs (56 atoms, 8 k-points): from 33 s (bands at 8 k-points) to 55 s (bands at 27 k-points) on 16 vCPUs (AMD EPYC), summing to 2.3 min.", "HSEsol single point with band energies (56 atoms, 4 k-points, bands at 2 k-points): 22 min on 32 vCPUs (AMD EPYC).", "Together these used 33 vCPU-hours."]}}